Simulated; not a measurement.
{"formula": "Cu3POSe3", "space_group": "Cm", "property": "infrared spectrum", "method": {"name": "r²SCAN, from the harmonic vibrations at Γ and the Born charges", "program": "dft", "known_error": "In our tests of r²SCAN on 200 measured infrared and Raman lines of 41 crystals, half of the frequencies were within 1.6% and nine in ten within 7%, soft ones worst, but no intensity was compared with a measurement."}, "notes": ["By symmetry, the optical modes are 12A′ + 9A″, seen in both Raman and infrared spectra.", "Only a few kinds of bond are examined in naming a mode's motion, so it may also stretch others.", "The lines are at their harmonic, transverse frequencies. Stability away from Γ wasn't calculated. Intensities are areas, averaged over directions and for a mole of the formula as it's written. A relative one has the largest as 100. Brackets give the direction of the field that is absorbed. Only the main shares of the kinetic energy are given.", "The remaining notes are on the crystal's structure and ground state.", "r²SCAN binds monovalent Cu in oxides too weakly against divalent Cu and the metal, by about 0.1 eV for each Cu atom in our test against measurement. So it makes Cu₂O unstable against CuO and Cu, though the real one is stable.", "r²SCAN puts Cu's and Ag's filled d levels too high, so such a compound's gap is typically 0.6 to 1.1 eV too narrow, and can close."], "values": {"infrared_active_lines": 21, "strongest_line_cm-1": 998, "its_intensity_km_per_mol": 985, "total_intensity_km_per_mol": 2492, "highest_polar_longitudinal_frequency_cm-1": 1019, "lines": [{"frequency_cm-1": 40, "symmetry": "A″ (∥ b)", "relative_intensity": 0, "raman_active": true, "kinetic_energy": "Cu 56%, Se 43%"}, {"frequency_cm-1": 56, "symmetry": "A″ (∥ b)", "relative_intensity": 0, "raman_active": true, "kinetic_energy": "Cu 79%, Se 21%"}, {"frequency_cm-1": 62, "symmetry": "A′ (⊥ b)", "relative_intensity": 0, "raman_active": true, "kinetic_energy": "Cu 90%"}, {"frequency_cm-1": 81, "symmetry": "A′ (⊥ b)", "relative_intensity": 0, "raman_active": true, "kinetic_energy": "Cu 83%"}, {"frequency_cm-1": 95, "symmetry": "A′ (⊥ b)", "relative_intensity": 2, "raman_active": true, "kinetic_energy": "Cu 61%, Se 29%"}, {"frequency_cm-1": 96, "symmetry": "A″ (∥ b)", "relative_intensity": 2, "raman_active": true, "kinetic_energy": "Cu 54%, Se 36%"}, {"frequency_cm-1": 138, "symmetry": "A′ (⊥ b)", "relative_intensity": 4, "raman_active": true, "kinetic_energy": "Cu 58%, Se 32%"}, {"frequency_cm-1": 149, "symmetry": "A″ (∥ b)", "relative_intensity": 2, "raman_active": true, "kinetic_energy": "Cu 67%, Se 27%"}, {"frequency_cm-1": 163, "symmetry": "A′ (⊥ b)", "relative_intensity": 5, "raman_active": true, "kinetic_energy": "Se 50%, Cu 37%"}, {"frequency_cm-1": 172, "symmetry": "A″ (∥ b)", "relative_intensity": 0, "raman_active": true, "kinetic_energy": "Se 66%, Cu 32%"}, {"frequency_cm-1": 179, "symmetry": "A′ (⊥ b)", "relative_intensity": 2, "raman_active": true, "kinetic_energy": "Se 76%, Cu 20%"}, {"frequency_cm-1": 192, "symmetry": "A″ (∥ b)", "relative_intensity": 2, "raman_active": true, "kinetic_energy": "Se 66%, Cu 32%"}, {"frequency_cm-1": 213, "symmetry": "A′ (⊥ b)", "relative_intensity": 0, "raman_active": true, "kinetic_energy": "Se 66%, Cu 28%"}, {"frequency_cm-1": 236, "symmetry": "A″ (∥ b)", "relative_intensity": 0, "raman_active": true, "kinetic_energy": "Se 58%, Cu 38%"}, {"frequency_cm-1": 241, "symmetry": "A′ (⊥ b)", "relative_intensity": 1, "raman_active": true, "kinetic_energy": "Se 44%, O 36%"}, {"frequency_cm-1": 258, "symmetry": "A′ (⊥ b)", "relative_intensity": 1, "raman_active": true, "kinetic_energy": "Se 47%, Cu 26%, O 25%"}, {"frequency_cm-1": 264, "symmetry": "A″ (∥ b)", "relative_intensity": 8, "raman_active": true, "kinetic_energy": "O 70%, Se 23%", "motion": "stretches Cu–O"}, {"frequency_cm-1": 292, "symmetry": "A′ (⊥ b)", "relative_intensity": 10, "raman_active": true, "kinetic_energy": "P 39%, O 36%, Se 22%", "motion": "shifts PO groups"}, {"frequency_cm-1": 396, "symmetry": "A′ (⊥ b)", "relative_intensity": 54, "raman_active": true, "kinetic_energy": "P 78%", "motion": "turns PO groups"}, {"frequency_cm-1": 399, "symmetry": "A″ (∥ b)", "relative_intensity": 57, "raman_active": true, "kinetic_energy": "P 77%", "motion": "turns PO groups"}, {"frequency_cm-1": 998, "symmetry": "A′ (⊥ b)", "relative_intensity": 100, "raman_active": true, "kinetic_energy": "O 63%, P 37%", "motion": "stretches P–O"}]}, "structure": {"cell": {"a": 8.215, "b": 7.454, "c": 6.353, "beta": 129.07}, "sites": [["Cu", "2a", 0, 0, 0], ["Cu", "4b", 0.1694, 0.282, 0.5932], ["P", "2a", 0.6441, 0, 0.1264], ["O", "2a", 0.5835, 0, 0.31], ["Se", "2a", 0.9981, 0, 0.364], ["Se", "4b", 0.0346, 0.264, 0.8372]], "relaxed_in": "r²SCAN", "starting_structure": "a calculated one from the Open Quantum Materials Database"}, "ground_state": {"method": "r²SCAN", "program": "dft", "energy_above_hull_meV_per_atom": 122, "magnetic_order": "none"}, "notes_on_the_results": {"notes": ["The Born charges, as means over directions and each element's atoms, are 0.85 for Cu, 2.86 for P, −2.57 for O and −0.95 for Se. A line's dipole needn't follow from the mean Born charges, since their principal values run from 0.26 to 1.45 for Cu, from 2.00 to 3.54 for P, from −4.02 to −1.42 for O and from −1.76 to −0.20 for Se."]}, "run_times": {"this_property": ["r²SCAN DFPT Γ-point phonons, permittivity and Born charges with their ground state (8 atoms, 252 k-points, further k-points of its own for the field's response): 2.5 min on 16 vCPUs (AMD EPYC)."]}}